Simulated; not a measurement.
{"series": "Capture at the levels of Sn_Ge–v_Si in SiGe, ordered as zinc blende (the real alloy is random)", "what_changes": "the charge", "about": "These values are gathered from the members' own records, and the series may have further members that aren't given here. A pair of members is compared in the methods that have both. The methods disagree on it if two put it in opposite orders, each by more than any stated margin, and it's otherwise too close to tell if one is within that margin. Signs are counted likewise. A percentage is null where the mean size is within the margin. Agreement between methods doesn't show that they're right.", "quantities": [{"quantity": "the level above the valence band, in eV", "methods_and_checks": ["DFT, in supercells of 120 to 224 sites, with the screened hybrid HSE06, r²SCAN with 1/ε∞ of exact exchange (DD-r²SCAN), the middle-range hybrid HISS and plain r²SCAN. Each has its own band edges and its own curves, along the line between the two charges' minima. A small v is a vacancy. HSE06's levels passed their lab check, missing 55 measured ones, mostly in Si, Ge and GaN, by 0.13 eV on average (10% of the gap), while HISS's and r²SCAN's failed it. HSE06's differences within a host missed by 0.14 eV, nearly their own mean size, its only three in oxides were about 0.4 eV too shallow, and no gate oxide or silicon nitride was checked."], "members": [{"member": "(+1/0)", "note": "Its own record has further notes.", "HSE06": 0.08, "DD-r²SCAN": 0.07, "r²SCAN": 0.02}, {"member": "(0/-1)", "note": "Its own record has further notes.", "HSE06": 0.44, "DD-r²SCAN": 0.43, "HISS": 0.65, "r²SCAN": 0.23}, {"member": "(-1/-2)", "note": "Its own record has further notes. In Sn_Ge–v_Si(-2), Sn has left its site.", "HSE06": 0.64, "DD-r²SCAN": 0.64, "HISS": 0.86, "r²SCAN": 0.52}], "agreement": {"margin": 0.03, "all methods": {"on_each_member's_sign": {"disagree": 0}, "on_each_pair's_order": {"agree": 3, "disagree": 0}}, "DD-r²SCAN against HSE06": {"on_each_member's_sign": {"agree": 3, "disagree": 0}, "on_each_pair's_order": {"agree": 3, "disagree": 0}, "mean_difference": -0.00667, "mean_absolute_difference_as_percent_of_the_mean_size": 1.7, "mean_absolute_difference_in_changes_between_members_as_percent_of_their_mean_size": 1.8}, "r²SCAN against HSE06": {"on_each_member's_sign": {"disagree": 0}, "on_each_pair's_order": {"agree": 3, "disagree": 0}, "mean_difference": -0.13, "mean_absolute_difference_as_percent_of_the_mean_size": 33.6, "mean_absolute_difference_in_changes_between_members_as_percent_of_their_mean_size": 26.8}, "HISS against HSE06": {"on_each_member's_sign": {"disagree": 0}, "on_each_pair's_order": {"disagree": 0}, "mean_difference": 0.215, "mean_absolute_difference_as_percent_of_the_mean_size": 39.8, "mean_absolute_difference_in_changes_between_members_as_percent_of_their_mean_size": 5.0}}}, {"quantity": "the mean of the two charges' relaxation energies, in eV", "methods_and_checks": ["DFT, in supercells of 120 to 224 sites, with the screened hybrid HSE06, r²SCAN with 1/ε∞ of exact exchange (DD-r²SCAN), the middle-range hybrid HISS and plain r²SCAN. Each has its own band edges and its own curves, along the line between the two charges' minima. A small v is a vacancy. These missed their lab check: 20 in HSE06, mostly in GaN, were too large by 0.17 eV on average (53% of their mean), as an offset and not a factor, though changes within a host were good to 28%."], "members": [{"member": "(+1/0)", "note": "Its own record has further notes.", "HSE06": 0.03, "DD-r²SCAN": 0.02, "r²SCAN": 0.01}, {"member": "(0/-1)", "note": "Its own record has further notes. HISS's rests on an extended curve. In DD-r²SCAN and HISS Sn_Ge–v_Si(-1) changes its electronic state on the way to the conduction band, probably as its remaining hole hops to the carrier's atom.", "HSE06": 0.09, "DD-r²SCAN": 0.09, "HISS": 0.18, "r²SCAN": 0.05}, {"member": "(-1/-2)", "note": "Its own record has further notes. In Sn_Ge–v_Si(-2), Sn has left its site.", "HSE06": 0.06, "DD-r²SCAN": 0.06, "HISS": 0.2, "r²SCAN": 0.03}], "agreement": {"margin": 0.03, "all methods": {"on_each_member's_sign": {"disagree": 0}, "on_each_pair's_order": {"disagree": 0}}, "DD-r²SCAN against HSE06": {"on_each_member's_sign": {"disagree": 0}, "on_each_pair's_order": {"disagree": 0}, "mean_difference": -0.00333, "mean_absolute_difference_as_percent_of_the_mean_size": 5.6, "mean_absolute_difference_in_changes_between_members_as_percent_of_their_mean_size": 16.7}, "r²SCAN against HSE06": {"on_each_member's_sign": {"disagree": 0}, "on_each_pair's_order": {"disagree": 0}, "mean_difference": -0.03, "mean_absolute_difference_as_percent_of_the_mean_size": 50.0, "mean_absolute_difference_in_changes_between_members_as_percent_of_their_mean_size": 33.3}, "HISS against HSE06": {"on_each_member's_sign": {"disagree": 0}, "on_each_pair's_order": {"agree": 0, "disagree": 0}, "mean_difference": 0.115, "mean_absolute_difference_as_percent_of_the_mean_size": 153.3, "mean_absolute_difference_in_changes_between_members_as_percent_of_their_mean_size": null}}}, {"quantity": "the classical barrier to capturing an electron, in eV, where the level is in the gap and the curves give one under 2.5", "methods_and_checks": ["DFT, in supercells of 120 to 224 sites, with the screened hybrid HSE06, r²SCAN with 1/ε∞ of exact exchange (DD-r²SCAN), the middle-range hybrid HISS and plain r²SCAN. Each has its own band edges and its own curves, along the line between the two charges' minima. A small v is a vacancy. These missed their lab check: half of 16 in HSE06 were 0.12 to 2.3 eV where the measured activation energy is under 0.09, so a high one doesn't show that the real capture is slow."], "members": [{"member": "(+1/0)", "note": "Its own record has further notes. HSE06's is over 2.5."}, {"member": "(0/-1)", "note": "Its own record has further notes. HSE06's is 0.5 to 0.9, by where the extension begins. DD-r²SCAN's, HISS's and r²SCAN's rest on an extended curve. In HSE06 the range of the electron's barrier includes an extension from a point at which two orbitals seem to mix, which tends to be too high. In DD-r²SCAN and HISS Sn_Ge–v_Si(-1) changes its electronic state on the way to the conduction band, probably as its remaining hole hops to the carrier's atom."}, {"member": "(-1/-2)", "note": "Its own record has further notes. In Sn_Ge–v_Si(-2), Sn has left its site. HISS's rests on an extended curve.", "HISS": 0.03}]}]}